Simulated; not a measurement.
{"formula": "Ag3Br2F", "space_group": "Cmc2_1", "property": "spin–orbit splittings at the band edges", "method": {"name": "r²SCAN with spin–orbit coupling", "program": "dft", "known_error": "In our tests on 11 semiconductors with no atom heavier than tellurium, r²SCAN's split-off energies were typically 5% under the measured ones (in Carrier and Wei, arXiv:cond-mat/0403409), while its gaps are usually too narrow, and its spin splittings have had only one test against measurement (Sakano et al., arXiv:1205.3005)."}, "notes": ["The bands, and so the gap, were made self-consistent with spin–orbit coupling, with no atom moved.", "Coordinates of k are in the reciprocal axes of the conventional cell.", "The remaining notes are on the crystal's structure and ground state.", "r²SCAN puts Cu's and Ag's filled d levels too high, so such a compound's gap is typically 1 to 2 eV too narrow, and can close."], "structure": {"cell": {"a": 12.235, "b": 7.003, "c": 6.048}, "sites": [["Ag", "4a", 0, 0.0604, 0], ["Ag", "8b", 0.143, 0.4726, 0.3816], ["Br", "8b", 0.161, 0.1752, 0.6735], ["F", "4a", 0, 0.3752, 0.1254]], "relaxed_in": "r²SCAN", "starting_structure": "a calculated one from the Alexandria database"}, "values": {"r²SCAN_gap_without_the_coupling_eV": 0.85, "r²SCAN_gap_with_the_coupling_eV": 0.82, "valence_top_at": "near k = (1, 0.29, 0)", "conduction_bottom_at": "Γ", "valence_spin_splitting_meV": 18, "conduction_spin_splitting_meV": 0, "conduction_spin_splitting_coefficient_α_eV_Å": "under 0.05"}, "ground_state": {"method": "r²SCAN", "program": "dft", "energy_above_hull_meV_per_atom": 10, "magnetic_order": "none"}, "notes_on_the_results": {"notes": ["Without the coupling, neither edge is a threefold level that lies clear of the other bands, so no split-off energy is given.", "Spins at the valence edge: the band's two branches lie 18 meV apart, with their spins along [1 0 0]. The edge is a valley away from the k-points at which time reversal makes them meet, so it has no linear coefficient.", "Spins at the conduction edge: the band's two branches lie within 1 meV of each other. Near Γ they have no splitting that is linear in k, or one with a coefficient under 0.05 eV Å. The fit gives about 0.033, which is too small to be resolved here."]}, "run_times": {"this_property": ["r²SCAN+SOC single point with band energies (12 atoms, 72 k-points, with a search for the band edges over many further k-points): 43 s on 16 vCPUs (AMD EPYC)."]}}